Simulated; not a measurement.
{"formula": "Ta2NbAu", "space_group": "Cmmm", "property": "Bader charges", "method": {"name": "r²SCAN, with Bader's analysis of the density", "program": "our DFT code", "known_error": "In our tests on over 100 crystals, our DFT code's and VASP's mean charges of an element differed by 0.01 e in the median, and by about 0.3 e at most, in perchlorates, where our DFT code's match a calculation with all the electrons."}, "notes": ["A Bader charge is not an oxidation state: in a salt it's usually smaller, and in an alloy it also counts how the atoms share the space.", "Our own script averages the atoms' charges, and gives any maximum of the density on a bond between two like atoms of a non-metal or metalloid to those atoms.", "Electrons between the atoms, as in an electride, count as an atom's unless the density has a maximum there.", "The values leave out spin–orbit coupling."], "structure": {"cell": {"a": 3.479, "b": 4.43, "c": 9.19}, "sites": [["Ta", "4k", 0, 0, 0.252], ["Nb", "2b", 0.5, 0, 0], ["Au", "2c", 0.5, 0, 0.5]], "relaxed_in": "r²SCAN", "starting_structure": "a calculated one from the Alexandria database"}, "values": {"mean_charges_e": {"Ta": 0.31, "Nb": 0.27, "Au": -0.88}, "mean_basin_volumes_Å3": {"Ta": 17.3, "Nb": 16.5, "Au": 19.8}}, "ground_state": {"method": "r²SCAN", "program": "our DFT code", "energy_above_hull_meV_per_atom": 70, "magnetic_order": "none"}, "run_times": {"this_property": ["Our DFT code, r²SCAN single point with Bader charges (4 atoms, 2,888 k-points): 54 s on 4 vCPUs (Intel Xeon)."]}}